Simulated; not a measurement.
{"formula": "Pd2OF3", "space_group": "Pm", "property": "magnetic ground state among collinear orders", "method": {"name": "r²SCAN", "program": "dft", "known_error": "On oxides and halides that come out as metals without a U in our tests, it told rightly whether a magnet has a net moment or is an antiferromagnet in 25 of 44, and gave moments to 32 of 38 that have no magnetic order. Its competing phases and elements may have used one too. Put on one zero, their energies agreed within 0.13 meV per atom in nine of ten, but about one magnetic run in fifty ended in another state."}, "notes": ["The moments are spins alone, and a site's is that within a sphere whose radius is about 0.4 of its atom's shortest bond.", "A label such as Pd1 counts that element's sites, in the structure's order.", "Without a U, r²SCAN can turn an insulating oxide or halide with moments into a metal.", "r²SCAN can give a metal moments that are too large, or that the real one lacks, and can choose the wrong order."], "caution": "Some of these results are doubtful; see the notes after them.", "values": {"magnetic_order": "antiferromagnetic", "kind_of_order_is_decided_in_this_method": true, "net_moment_μB_per_formula_unit": 0.0, "site_moments_μB": {"Pd1": [1.06, -1.06], "Pd2": [0.67, -0.67], "O": [0.21, -0.21], "F1": [0.05, -0.05], "F2": [0.08, -0.08], "F3": [0.05, -0.05]}, "list_of_orders": [{"order": "spins opposed in none of the Pd1–Pd1 pairs at 3.23 Å, all of the Pd1–Pd2 pairs at 3.52 Å, all at 3.89 Å and all at 3.97 Å", "energy_meV_per_magnetic_atom": -91}, {"order": "the ground state's order (spins opposed in none of the Pd1–Pd1 pairs at 3.23 Å, none of the Pd1–Pd2 pairs at 3.52 Å, none at 3.89 Å and all at 3.97 Å)", "energy_meV_per_magnetic_atom": -74}, {"order": "spins opposed in all of the Pd1–Pd1 pairs at 3.23 Å, half of the Pd1–Pd2 pairs at 3.52 Å, half at 3.89 Å and half at 3.97 Å", "energy_meV_per_magnetic_atom": -58}, {"order": "parallel spins", "energy_meV_per_magnetic_atom": 0}]}, "structure": {"cell": {"a": 4.905, "b": 3.14, "c": 5.038, "beta": 95.04}, "sites": [["Pd", "1a", 0, 0, 0], ["Pd", "1b", 0.4685, 0.5, 0.4703], ["O", "1a", 0.2393, 0, 0.3447], ["F", "1a", 0.713, 0, 0.6449], ["F", "1b", 0.2241, 0.5, 0.8239], ["F", "1b", 0.7553, 0.5, 0.1593]], "relaxed_in": "r²SCAN", "starting_structure": "a calculated one from the Open Quantum Materials Database"}, "ground_state": {"method": "r²SCAN", "program": "dft", "energy_above_hull_meV_per_atom": 72}, "notes_on_the_results": {"notes": ["By their coarse meshes of k-points, the list's energies can be several meV off.", "Spins are parallel out to 3.89 Å, and opposed in all of the Pd1–Pd2 pairs at 3.99 Å and in all of the Pd1–Pd1 pairs at 4.91 Å. The spins form alternating (1 0 −1) layers, 3.7 Å apart.", "This is the lowest state found from 23 collinear starts. The list's distances and energies, per Pd, are from rougher runs with fewer k-points, on one structure from earlier in the search, far from the final one. With the two compared states relaxed and with the full k-points, this state lies 66 meV per Pd below parallel spins. The order that is lowest in the list ends 7.6 meV per Pd above this one. The list leaves out further states, from −51 up."]}}